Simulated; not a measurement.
{"formula": "C4H10CdN6OS2", "space_group": "P2/c", "property": "electric field gradients and quadrupole couplings", "method": {"name": "r²SCAN+rVV10", "program": "dft", "known_error": "In our tests on 74 crystals, 83 quadrupole couplings of various elements lay typically 10% from the measured ones, and within 25% four times in five, though small ones can be far off."}, "notes": ["The gradients are for atoms at rest. Vzz is the tensor's principal value of largest size. A coupling is the size of eQVzz/h, for the isotope's tabulated quadrupole moment Q (Stone, IAEA, INDC(NDS)-0833, 2021). A site's number counts its element's sites in the structure's order.", "Our tests had no ²H, and no ¹⁴N in a molecule. Where water or a CH₃, NH₃ or NH₄ group turns, a measured coupling is an average, and can be far smaller.", "The remaining notes are on the crystal's structure and ground state.", "In a crystal of molecules, the gap in r²SCAN+rVV10 was typically 35 to 45% narrower than by G₀W₀ in our tests."], "caution": "Some of these results are doubtful; see the notes after them.", "structure": {"cell": {"a": 10.621, "b": 3.855, "c": 15.643, "beta": 123.03}, "sites": [["Cd", "2e", 0, 0.069, 0.25], ["C", "4g", 0.218, 0.2139, 1.001], ["C", "4g", 0.2297, 0.2258, 0.2957], ["O", "2f", 0.5, 0.7413, 0.25], ["N", "4g", 0.2336, 0.0665, 0.0824], ["N", "4g", 0.339, 0.2758, 0.9984], ["N", "4g", 0.3481, 0.3204, 0.3189], ["H", "4g", 0.1405, 0.002, 0.0819], ["H", "4g", 0.3353, -0.0219, 0.1419], ["H", "4g", 0.3271, 0.3989, 0.9374], ["H", "4g", 0.4442, 0.2435, 0.0616], ["H", "4g", 0.4513, 0.4111, 0.7735], ["S", "4g", 0.0411, 0.3338, 0.9003]], "relaxed_in": "r²SCAN+rVV10", "starting_structure": "a measured one from the Crystallography Open Database"}, "values": {"sites": {"Cd": {"Vzz_1e21_V_per_m2": -17.9, "asymmetry": 0.28}, "C1": {"Vzz_1e21_V_per_m2": 3.11, "asymmetry": 0.15}, "C2": {"Vzz_1e21_V_per_m2": -6.53, "asymmetry": 0.03}, "O": {"Vzz_1e21_V_per_m2": -12.9, "asymmetry": 0.88, "isotope": "17O", "quadrupole_coupling_size_MHz": 7.96, "highest_NQR_line_MHz": 2.15}, "N1": {"Vzz_1e21_V_per_m2": -6.42, "asymmetry": 0.43, "Vzz_axis": "at 87° to the line to its nearest atom, an H", "isotope": "14N", "quadrupole_coupling_size_MHz": 3.17, "highest_NQR_line_MHz": 2.72}, "N2": {"Vzz_1e21_V_per_m2": -7.37, "asymmetry": 0.34, "Vzz_axis": "at 87° to the line to its nearest atom, an H", "isotope": "14N", "quadrupole_coupling_size_MHz": 3.64, "highest_NQR_line_MHz": 3.04}, "N3": {"Vzz_1e21_V_per_m2": -8.16, "asymmetry": 0.04, "Vzz_axis": "towards a neighbouring C", "isotope": "14N", "quadrupole_coupling_size_MHz": 4.04, "highest_NQR_line_MHz": 3.07}, "H1": {"Vzz_1e21_V_per_m2": 3.34, "asymmetry": 0.18, "isotope": "2H", "quadrupole_coupling_size_MHz": 0.231, "highest_NQR_line_MHz": 0.183}, "H2": {"Vzz_1e21_V_per_m2": 2.91, "asymmetry": 0.2, "isotope": "2H", "quadrupole_coupling_size_MHz": 0.201, "highest_NQR_line_MHz": 0.161}, "H3": {"Vzz_1e21_V_per_m2": 3.52, "asymmetry": 0.18, "isotope": "2H", "quadrupole_coupling_size_MHz": 0.243, "highest_NQR_line_MHz": 0.193}, "H4": {"Vzz_1e21_V_per_m2": 3.21, "asymmetry": 0.2, "isotope": "2H", "quadrupole_coupling_size_MHz": 0.222, "highest_NQR_line_MHz": 0.177}, "H5": {"Vzz_1e21_V_per_m2": 3.6, "asymmetry": 0.11, "isotope": "2H", "quadrupole_coupling_size_MHz": 0.249, "highest_NQR_line_MHz": 0.193}, "S": {"Vzz_1e21_V_per_m2": 21.3, "asymmetry": 0.49, "isotope": "33S", "quadrupole_coupling_size_MHz": 35.8, "highest_NQR_line_MHz": 18.6}}}, "ground_state": {"method": "r²SCAN+rVV10", "program": "dft", "energy_above_hull_meV_per_atom": 152, "magnetic_order": "none"}, "notes_on_the_results": {"notes": ["By Löwdin's projections, N1's p orbital along the axis of Vzz holds 1.61 electrons, and the two across it 1.29 each on average; N2's p orbital along the axis of Vzz holds 1.65 electrons, and the two across it 1.29 each on average; N3's p orbital along the axis of Vzz holds 1.48 electrons, and the two across it 1.17 each on average. These counts move charge from anions to cations, so they compare only between sites with like neighbours, and to about 0.03 electron. In our tests such counts followed large changes of a gradient, but not always those of about 10%.", "Where the asymmetry is near 1, Vzz's sign and axis say little.", "The remaining notes are on the crystal's structure and ground state.", "Its volume ends 6% smaller than in the measured structure from which it began. The calculation leaves out thermal and zero-point expansion."]}, "run_times": {"this_property": ["r²SCAN+rVV10 single point with electric field gradients (48 atoms, 84 k-points): 23 s on 16 vCPUs (Intel Xeon).", "r²SCAN+rVV10 single point (48 atoms, 84 k-points): 36 s on 16 vCPUs (Intel Xeon).", "Together these used 16 vCPU-minutes."]}}